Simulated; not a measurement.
{"formula": "Na3ErY2S6", "space_group": "C2/m", "property": "orbital make-up of the electronic states", "method": {"name": "r²SCAN, with Löwdin's projections of the states", "program": "our DFT code", "known_error": "In our tests on 61 crystals, our DFT code and VASP agreed within 0.05 eV on a centre and 1 point on a share nine times in ten, but another choice of orbitals often changes a share by 10 to 60% of itself, and typically moves a centre by 0.1 eV, or by 0.3 for an early metal's d and 0.7 for a metal's p."}, "notes": ["Our DFT code projects the states on free atoms' orbitals, made orthogonal by Löwdin's method, and our own script averages over energy, so counts and shares are approximate.", "A shell's centre is the mean energy of the middle 80% of its filled states, over all its element's atoms, and its marks are the means around their 10% and 90% points. Its count includes its share of the bonds, so a formally empty shell has one too.", "Energies are from the valence-band top, and states are counted down to −17 eV. A shell may have gaps between its marks, so its centre is a mean and needn't be a level. Weight in a distant band can pull a mark far out, and the centre too.", "The shares of the highest filled and the lowest empty state are means over any states that are degenerate with them. Those within 0.3 eV can differ, since a flatter band nearby can outweigh that state.", "The rest of the states lies in shells that aren't named, such as most elements' outer s, or in no orbital, as between the atoms. Most metals' empty p shells aren't projected on, so their neighbours' counts and shares take in part of that weight.", "The d shells of Er and Y are wide enough to take in part of the neighbours' states, so their weight in the filled states can be too high.", "The remaining notes are on the crystal's structure and ground state.", "Er is calculated as trivalent, with its 4f electrons held in the core, so their moment and levels are left out. Its PAW file is pslibrary's, regenerated with an added f projector that was set by agreement with VASP.", "The gap in r²SCAN is usually too narrow, but the 4f levels that are left out, above all Pr's and Tb's, can really lie inside a wide gap, and make the real one narrower still."], "values": {"filled_shells": {"Er 5d": {"electrons_per_atom": 1.8, "centre_eV": null, "lower_mark_eV": null, "upper_mark_eV": -1.2}, "Y 4d": {"electrons_per_atom": 1.7, "centre_eV": null, "lower_mark_eV": null, "upper_mark_eV": -1.1}, "S 3p": {"electrons_per_atom": 4.9, "centre_eV": -1.54, "lower_mark_eV": -2.7, "upper_mark_eV": -0.5}}, "shares_within_0.3_eV_of_the_valence_band_top_percent": {"S 3p": 96, "Y 4d": 1, "Er 5d": 1, "the rest": 2}, "shares_within_0.3_eV_of_the_conduction_band_bottom_percent": {"Y 4d": 56, "Er 5d": 23, "S 3p": 9, "the rest": 12}, "shares_of_the_highest_filled_state_percent": {"S 3p": 99, "the rest": 1}, "shares_of_the_lowest_empty_state_percent": {"Y 4d": 56, "Er 5d": 24, "S 3p": 8, "the rest": 12}}, "structure": {"cell": {"a": 6.86, "b": 11.884, "c": 6.998, "beta": 109.08}, "sites": [["Na", "2a", 0, 0, 0], ["Na", "4g", 0, 0.3333, 0], ["Er", "2d", 0, 0.5, 0.5], ["Y", "4h", 0, 0.1666, 0.5], ["S", "4i", 0.2452, 0, 0.7277], ["S", "8j", 0.2413, 0.3346, 0.7278]], "relaxed_in": "r²SCAN", "starting_structure": "a calculated one from the Alexandria database"}, "ground_state": {"method": "r²SCAN", "program": "our DFT code", "energy_above_hull_meV_per_atom": 0, "magnetic_order_without_4f_moments": "none"}, "notes_on_the_results": {"notes": ["Part of Er 5d lies far down, among the s bands, which pull its lower mark down to −11.2 eV, and can pull its centre too, which comes out at −3.06 eV, so neither is given as a value.", "Part of Y 4d lies far down, among the s bands, which pull its lower mark down to −11.2 eV, and can pull its centre too, which comes out at −2.90 eV, so neither is given as a value."]}, "run_times": {"this_property": ["Our DFT code, r²SCAN single point with density of states (12 atoms, 100 k-points, 900-point k-mesh for the density of states): 36 s on 16 vCPUs (Intel Xeon)."]}}